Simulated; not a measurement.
{"series": "The Σ37 (610)[001] symmetric tilt boundary in bcc crystals", "what_changes": "the crystal", "about": "These values are gathered from the members' own records, and the series may have further members that aren't given here. A pair of members is compared in the methods that have both. The methods disagree on it if two put it in opposite orders, each by more than any stated margin, and it's otherwise too close to tell if one is within that margin. Signs are counted likewise. A percentage is null where the mean size is within the margin. Agreement between methods doesn't show that they're right.", "quantities": [{"quantity": "the boundary's energy, in J/m²", "methods_and_checks": ["DFT at 0 K in the DFT code, on the lowest form that a search with potentials found, but for any that was set aside. r²SCAN relaxed it, and PBEsol and RPBE are single points, scaled to their own bulk volumes. The parted faces keep the boundary's repeat, with no larger reconstruction, and may keep part of the boundary. This sort missed its lab check, of clean boundaries in metals. The median of three of our higher-energy boundaries stood for a polycrystal. The energies were measured hot, and ours are at 0 K. Works of separation are unchecked."], "members": [{"member": "Mo", "r²SCAN": 1.894, "PBEsol": 1.849, "RPBE": 1.699}, {"member": "W", "r²SCAN": 2.403, "PBEsol": 2.293, "RPBE": 2.142}], "agreement": {"margin": 0.02, "all methods": {"on_each_member's_sign": {"agree": 2, "disagree": 0}, "on_each_pair's_order": {"agree": 1, "disagree": 0}}, "PBEsol against r²SCAN": {"on_each_member's_sign": {"agree": 2, "disagree": 0}, "on_each_pair's_order": {"agree": 1, "disagree": 0}, "mean_difference": -0.0775, "mean_absolute_difference_as_percent_of_the_mean_size": 3.6, "mean_absolute_difference_in_changes_between_members_as_percent_of_their_mean_size": 12.8}, "RPBE against r²SCAN": {"on_each_member's_sign": {"agree": 2, "disagree": 0}, "on_each_pair's_order": {"agree": 1, "disagree": 0}, "mean_difference": -0.228, "mean_absolute_difference_as_percent_of_the_mean_size": 10.6, "mean_absolute_difference_in_changes_between_members_as_percent_of_their_mean_size": 13.0}}}, {"quantity": "the work of separation, in J/m²", "methods_and_checks": ["DFT at 0 K in the DFT code, on the lowest form that a search with potentials found, but for any that was set aside. r²SCAN relaxed it, and PBEsol and RPBE are single points, scaled to their own bulk volumes. The parted faces keep the boundary's repeat, with no larger reconstruction, and may keep part of the boundary. This sort missed its lab check, of clean boundaries in metals. The median of three of our higher-energy boundaries stood for a polycrystal. The energies were measured hot, and ours are at 0 K. Works of separation are unchecked."], "members": [{"member": "Mo", "r²SCAN": 4.99, "PBEsol": 5.24, "RPBE": 4.28}, {"member": "W", "r²SCAN": 6.07, "PBEsol": 6.21, "RPBE": 5.26}], "agreement": {"margin": 0.04, "all methods": {"on_each_member's_sign": {"agree": 2, "disagree": 0}, "on_each_pair's_order": {"agree": 1, "disagree": 0}}, "PBEsol against r²SCAN": {"on_each_member's_sign": {"agree": 2, "disagree": 0}, "on_each_pair's_order": {"agree": 1, "disagree": 0}, "mean_difference": 0.195, "mean_absolute_difference_as_percent_of_the_mean_size": 3.5, "mean_absolute_difference_in_changes_between_members_as_percent_of_their_mean_size": 10.2}, "RPBE against r²SCAN": {"on_each_member's_sign": {"agree": 2, "disagree": 0}, "on_each_pair's_order": {"agree": 1, "disagree": 0}, "mean_difference": -0.76, "mean_absolute_difference_as_percent_of_the_mean_size": 13.7, "mean_absolute_difference_in_changes_between_members_as_percent_of_their_mean_size": 9.3}}}, {"quantity": "the excess volume, in Å³/Å²", "methods_and_checks": ["DFT at 0 K in the DFT code, on the lowest form that a search with potentials found, but for any that was set aside. r²SCAN relaxed it, and PBEsol and RPBE are single points, scaled to their own bulk volumes. The parted faces keep the boundary's repeat, with no larger reconstruction, and may keep part of the boundary. This sort missed its lab check, of clean boundaries in metals. The median of three of our higher-energy boundaries stood for a polycrystal. The energies were measured hot, and ours are at 0 K. Works of separation are unchecked."], "members": [{"member": "Mo", "r²SCAN": 0.2}, {"member": "W", "r²SCAN": 0.24}]}]}